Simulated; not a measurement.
{"formula": "Ba2InSbSe5", "space_group": "Cmc2_1", "property": "point defect", "of": {"defect": "Se vacancy", "site": ["Se", "4a", 0, 0.2836, 0.0252]}, "method": {"name": "r²SCAN+rVV10 supercell at one k-point, searched from several starting structures in PBEsol, corrected for its size, and set against HSE06's band edges", "program": "VASP 6.6.1, with our DFT code for the band edges and the permittivity, and pydefect 0.10.1 for the correction", "known_error": "Seven anion vacancies' levels were 0.6 eV from measured ones on average; formation energies were 0.5 eV off for Schottky and Frenkel pairs, nearly all in halides, and a like calculation of neutral oxygen vacancies was 0.8 eV off."}, "notes": ["The remaining notes are on the crystal's structure and ground state.", "Without spin–orbit coupling, a narrow gap in r²SCAN+rVV10 of a compound of Sb, Te, Hg or Tl can be too wide as well as too narrow."], "caution": "Some of these results are doubtful; see the notes after them.", "structure": {"cell": {"a": 4.304, "b": 19.022, "c": 13.157}, "sites": [["Ba", "4a", 0, 0.1134, 0], ["Ba", "4a", 0, 0.1297, 0.3788], ["In", "4a", 0, 0.4393, 0.2418], ["Sb", "4a", 0, 0.218, 0.6658], ["Se", "4a", 0, 0.0439, 0.6306], ["Se", "4a", 0, 0.2836, 0.0252], ["Se", "4a", 0, 0.3104, 0.3213], ["Se", "4a", 0, 0.3545, 0.687], ["Se", "4a", 0, 0.4963, 0.9121]], "relaxed_in": "r²SCAN+rVV10", "starting_structure": "a measured one from the Crystallography Open Database"}, "values": {"host_band_gap_eV": 1.48, "stable_charges": [2, 0], "further_charges_may_be_stable": true, "transition_levels": [{"charges": "+2/0", "above_valence_band_eV": 0.95, "below_conduction_band_eV": 0.52}], "formation_energy_with_fermi_level_at_valence_band_top_eV": {"+2": -0.33, "0": 1.58}, "formation_energy_with_fermi_level_in_mid_gap_eV": 1.15, "growth_for_these_energies": {"favours_the_defect": "most", "chemical_potentials_from_elements_at_0_K_eV": {"Se": -0.67}, "in_equilibrium_with": ["elemental Sb", "solid BaSe from the Materials Project", "solid Ba₂In₂Se₅ from the Materials Project"]}, "opposite_growth": {"chemical_potentials_from_elements_at_0_K_eV": {"Se": -0.08}, "in_equilibrium_with": ["solid BaSe₃ from the Materials Project", "solid BaIn₂Se₄ from the Materials Project", "solid Ba₄Sb₄Se₁₁ from the Materials Project"], "adds_to_formation_energy_eV": 0.59}}, "ground_state": {"method": "r²SCAN+rVV10", "program": "our DFT code", "energy_above_hull_meV_per_atom": 0, "magnetic_order": "none"}, "notes_on_the_results": {"notes": ["By its imaginary polar vibration the perfect crystal would distort at 0 K, and these numbers are for the undistorted form.", "Charges from +2 to 0 were calculated, in a supercell of 54 atoms whose images lie 11.5 Å apart. There, at one mean-value k-point, away from Γ, VASP relaxed eight defect structures with PBEsol, and then, with r²SCAN+rVV10, the best at each charge that the defect held. A relaxation stops, often at its first step in the second functional, once it is predicted to gain under 4 meV more in the first or 8 meV in the second, and that gain is counted. One that runs out of steps may have up to 50 meV left. The size correction (after Kumagai and Oba) uses a static permittivity taken as 15 to over 200 by axis. In our DFT code's perturbation theory with r²SCAN a polar vibration is imaginary, at 38i cm⁻¹, so the crystal has no static permittivity of its own, and that vibration is taken as real and very soft. Of three sites it is on the one that is lowest at a charge of +2, by 0.50 and 1.11 eV in PBEsol. Its other charges were started only there, and on another site its levels may differ. Of the five sites that Se has, only three were calculated.", "Aligned by the mean electrostatic potential, HSE06's valence-band top lies 0.19 eV below r²SCAN+rVV10's, and its conduction-band bottom 0.18 eV above r²SCAN+rVV10's, whose gap is 1.10 eV with the supercell's settings. These values leave out spin–orbit coupling, which narrows the ground state's gap by 0.03 eV. Unless it is said below, a deep level stays put while those edges move, so its depth changes by that edge's shift.", "The level (+2/0) takes more than one electron at once, but there the charge +1 lies 0.03 eV higher with its electron self-trapped (and its self-interaction taken out), so near that a negative U isn't shown.", "At a charge of +2, its 2 nearest Sb (at first 2.84 Å away) move by under 0.05 Å on average, and its 3 nearest Ba (at first 3.25 to 3.33 Å away) move about 0.05 Å outwards. At a charge of 0, its 2 nearest Sb (at first 2.84 Å away) move about 0.25 Å inwards, and its 3 nearest Ba (at first 3.25 to 3.33 Å away) move by under 0.05 Å on average.", "The following capture's numbers are only for information, and aren't settled, since one of its two states is never stable. At a charge of +1 the defect can capture a hole from the valence-band top, which frees 0.98 eV. The atoms then move, by 4.7 amu^½ Å in mass-weighted distance, and give 0.74 eV to phonons, so the emission peaks at 0.24 eV. Of that relaxation, 0.17 eV is the correction for the cell's size, mostly for the ions' polarisation beyond it. The motion and its forces are only those within the cell. By the forces that set off that motion, the phonons' mean energy is 14 meV, and so the Huang–Rhys factor is 53. That makes the band 0.24 eV wide at half its height in the cold, and 0.47 eV at 300 K. The two states' parabolas cross 0.02 eV up, which is the classical barrier to capture without light. Any error in HSE06's gap passes into these energies. This capture is at the level (+2/+1), 0.98 eV above the valence-band top and 0.49 eV below the conduction-band bottom. That isn't among the levels above, since the state at a charge of +1 misses being stable by 0.03 eV where it comes nearest. In that state the electron traps itself. 37% of its orbital is on one Sb, with 29% in all on two Se nearby. The Sb's 4 bonds to Se, of 2.58 to 2.93 Å, change by between −0.06 and +0.44 Å.", "No run was made at a negative charge, since the search stops where PBEsol shows no level of the defect's own for more electrons, so such a state isn't ruled out.", "A separate search, for the crystal's doping limits, found this defect lower, with a formation energy at the valence-band top of 4.09 eV at a charge of −2, though perhaps on another site. So a stable charge or a level may be missing or wrong here.", "With the Fermi level at the valence-band top, the formation energy is 0.65 eV at a charge of +1. By these runs that charge is never stable.", "With the Fermi level less than 0.17 eV above the valence-band top its energy is below zero, so it would form until it had pushed the Fermi level back."]}, "run_times": {"this_property": ["Our DFT code, r²SCAN single point, 2 runs (18 atoms): 50 s (20 k-points) and 2.4 min (80 k-points) on 4 vCPUs (Intel Xeon).", "Our DFT code, r²SCAN single point with band energies, 2 runs (18 atoms, 20 k-points): 12 s (bands at 21 k-points) and 18 s (bands at 49 k-points) on 16 vCPUs (AMD EPYC).", "Our DFT code, r²SCAN single point with band energies (18 atoms, 20 k-points, bands at 17 k-points): 2.0 min on 4 vCPUs (Intel Xeon).", "Our DFT code, HSE06 single point with band energies (18 atoms, 40 k-points, bands at 2 k-points): 6.8 min on 32 vCPUs (AMD EPYC).", "Our DFT code, r²SCAN single point with band energies (18 atoms, 60 k-points, bands at 4 k-points): 43 s on 4 vCPUs (AMD EPYC).", "Our DFT code, r²SCAN DFPT Γ-point phonons, permittivity and Born charges with their ground state (18 atoms, 40 k-points, further k-points of its own for the field's response): 3.2 min on 16 vCPUs (AMD EPYC).", "Our DFT code, r²SCAN DFPT Γ-point phonons with their ground state (18 atoms, 120 k-points): 3.2 min on 16 vCPUs (AMD EPYC).", "pydefect, finite-size charge corrections, 13 runs: 3 to 6 s each on 4 vCPUs, summing to 53 s.", "Its runs, timed or not, include those on the perfect crystal, and any on an element, but not those behind its hull of competing phases."]}}